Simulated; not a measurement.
{"formula": "RbNaPa2S5", "space_group": "I4/mcm", "property": "electric field gradients and quadrupole couplings", "method": {"name": "r²SCAN+rVV10", "program": "dft", "known_error": "In our tests on 74 crystals, none a known magnet or with a U, 83 quadrupole couplings lay typically 10% from the measured ones, but small ones can be far off, and in four salts with nearly degenerate d orbitals Fe's Mössbauer splittings were mostly 1.6 to 3 times too large."}, "notes": ["The gradients are for atoms at rest. Vzz is the tensor's principal value of largest size. A coupling is the size of eQVzz/h, for the isotope's tabulated quadrupole moment Q (Stone, IAEA, INDC(NDS)-0833, 2021). A site's number counts its element's sites in the structure's order.", "Spin–orbit coupling is left out, which can move the gradients at and beside Pa. In our tests it moved some heavy elements' by next to nothing, and Bi's in Bi₂Se₃ by over half.", "The gradients are those of the magnetic state, whose order, uneven filling of the orbitals or slight distortion can give a site a gradient or an asymmetry that the structure's symmetry forbids. Where it makes a site's atoms differ, the largest is given. An NQR line leaves out the hyperfine field of that order, which would split it.", "The remaining notes are on the crystal's structure and ground state.", "Few compounds of Pa have been made, so a missing competing phase is likelier than usual.", "A partly filled 5f shell has several states in r²SCAN, and a calculation can end in one that is up to 0.1 eV per atom above the lowest, with another gap and another ranking of the magnetic orders.", "r²SCAN puts the filled 5f levels of protactinium too high and the empty ones too low, which can close a gap, and then makes its magnetic order unreliable.", "r²SCAN+rVV10 can give a metal moments that are too large, or that the real one lacks, and can choose the wrong order."], "caution": "Some of these results are doubtful; see the notes after them.", "structure": {"cell": {"a": 7.618, "c": 15.13}, "sites": [["Rb", "4a", 0, 0, 0.25], ["Na", "4b", 0, 0.5, 0.25], ["Pa", "8h", 0.1596, 0.6596, 0], ["S", "4c", 0, 0, 0], ["S", "16l", 0.1488, 0.6488, 0.3857]], "relaxed_in": "r²SCAN+rVV10", "starting_structure": "a calculated one from the Alexandria database"}, "values": {"sites": {"Rb": {"Vzz_1e21_V_per_m2": -2.64, "asymmetry": 0.0, "isotope": "87Rb", "quadrupole_coupling_size_MHz": 8.54, "highest_NQR_line_MHz": 4.27}, "Na": {"Vzz_1e21_V_per_m2": -1.6, "asymmetry": 0.0, "Vzz_axis": "along c", "isotope": "23Na", "quadrupole_coupling_size_MHz": 4.02, "highest_NQR_line_MHz": 2.01}, "Pa": {"Vzz_1e21_V_per_m2": null}, "S1": {"Vzz_1e21_V_per_m2": -5.03, "asymmetry": 0.0, "isotope": "33S", "quadrupole_coupling_size_MHz": 8.45, "highest_NQR_line_MHz": 4.22}, "S2": {"Vzz_1e21_V_per_m2": 3.22, "asymmetry": 0.79, "isotope": "33S", "quadrupole_coupling_size_MHz": 5.41, "highest_NQR_line_MHz": 2.97}}}, "ground_state": {"method": "r²SCAN+rVV10", "program": "dft", "energy_above_hull_meV_per_atom": 39, "magnetic_order": "ferromagnetic", "kind_of_order_is_decided_in_this_method": false}, "notes_on_the_results": {"notes": ["In 10²¹ V/m², Vzz comes out as −23.1 (asymmetry 0.23) at Pa. That isn't given as a value, since the f shell may be partly filled, and this calculation can't be relied on for which of its orbitals are filled.", "At Rb, S1 and S2, a coarser mesh of k-points may change the gradient by up to a quarter, or by 0.04 × 10²¹ V/m² where it is small.", "The remaining notes are on the crystal's structure and ground state.", "The ground state's moments on protactinium are the spins alone, without the orbital moments that spin–orbit coupling brings. The real moments on protactinium, and their order, may be quite different, or they may vanish.", "The magnetic order is undecided, since the lowest states are too close to rank with confidence.", "The ground state's bands, in r²SCAN+rVV10, touch or overlap only slightly, and that functional can close a real gap.", "Spin–orbit coupling takes the ground state's density of states at the Fermi level from 0.19 to 0.50 per eV per atom. So large a change may come from a sharp peak, and is then unreliable."]}, "run_times": {"this_property": ["r²SCAN+rVV10 single point with electric field gradients, 2 runs (18 atoms, spin-polarised): 59 s (200 k-points) and 2.2 min (432 k-points) on 16 vCPUs (Intel Xeon)."]}}